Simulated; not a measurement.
{"formula": "V3GaCN", "space_group": "P-3m1", "property": "orbital make-up of the electronic states", "method": {"name": "r²SCAN, with Löwdin's projections of the states", "program": "our DFT code", "known_error": "In our tests on 61 crystals, our DFT code and VASP agreed within 0.05 eV on a centre and 1 point on a share nine times in ten, but another choice of orbitals often changes a share by 10 to 60% of itself, and typically moves a centre by 0.1 eV, or by 0.3 for an early metal's d and 0.7 for a metal's p."}, "notes": ["Our DFT code projects the states on free atoms' orbitals, made orthogonal by Löwdin's method, and our own script averages over energy, so counts and shares are approximate.", "A shell's centre is the mean energy of the middle 80% of its filled states, over all its element's atoms, and its marks are the means around their 10% and 90% points. Its count includes its share of the bonds, so a formally empty shell has one too.", "What a shell has below the lowest energy that is counted, as in the 2s bands of N, O and F, is left out, so its count can be short.", "Energies are from the Fermi level, and states are counted down to −12 eV, or −17 for Ga 4s. A shell may have gaps between its marks, so its centre is a mean and needn't be a level. Weight in a distant band can pull a mark far out, and the centre too.", "Densities of states are of both spins, and are converged to about 5%, except beside narrow peaks and in dips. Those at the Fermi level are averaged over about 0.1 eV, so beside a steep edge they take in its tail.", "The rest of the states lies in shells that aren't named, such as most elements' outer s, or in no orbital, as between the atoms. Most metals' empty p shells aren't projected on, so their neighbours' counts and shares take in part of that weight.", "The remaining notes are on the crystal's structure and ground state.", "r²SCAN can give a metal moments that are too large, or that the real one lacks, and can choose the wrong order."], "caution": "The crystal's structure or ground state is in some doubt; see the notes after the results.", "values": {"filled_shells": {"V 3d": {"electrons_per_atom": 3.7, "centre_eV": -2.91, "lower_mark_eV": -6.4, "upper_mark_eV": -0.5}, "Ga 4s": {"electrons_per_atom": 1.2, "centre_eV": -6.72, "lower_mark_eV": -9.8, "upper_mark_eV": -3.2}, "Ga 4p": {"electrons_per_atom": 2.3, "centre_eV": -3.57, "lower_mark_eV": -8.1, "upper_mark_eV": -1.5}, "C 2p": {"electrons_per_atom": 3.2, "centre_eV": -4.75, "lower_mark_eV": -6.4, "upper_mark_eV": -3.1}, "N 2p": {"electrons_per_atom": 4.2, "centre_eV": -6.07, "lower_mark_eV": -7.7, "upper_mark_eV": -4.0}}, "states_at_the_fermi_level_per_eV_per_atom": 0.51, "mean_states_per_eV_per_atom_in_ranges_from_the_fermi_level": {"−1.5 to 0 eV": 0.45, "−0.3 to 0 eV": 0.45, "0 to 0.3 eV": 0.66, "0 to 1.5 eV": 0.87}, "shares_at_the_fermi_level_percent": {"V 3d": 89, "N 2p": 3, "Ga 4p": 3, "C 2p": 2, "the rest": 2}, "states_at_the_fermi_level_per_eV_per_atom_of_its_element": {"V 3d": 0.9, "Ga 4s": 0.011, "Ga 4p": 0.092, "C 2p": 0.069, "N 2p": 0.099}}, "structure": {"cell": {"a": 2.918, "c": 17.696}, "sites": [["V", "1a", 0, 0, 0], ["V", "1b", 0, 0, 0.5], ["V", "2d", "1/3", "2/3", 0.1308], ["V", "2d", "1/3", "2/3", 0.3706], ["Ga", "2c", 0, 0, 0.2511], ["C", "2d", "1/3", "2/3", 0.5697], ["N", "2d", "1/3", "2/3", 0.9316]], "relaxed_in": "r²SCAN", "starting_structure": "a calculated one from the Open Quantum Materials Database"}, "ground_state": {"method": "r²SCAN", "program": "our DFT code", "energy_above_hull_meV_per_atom": 54, "magnetic_order": "antiferromagnetic"}, "notes_on_the_results": {"notes": ["Within 1.5 eV of the Fermi level the density of states, per eV and atom and averaged over about 0.1 eV, is highest (1.21) at +1.45 eV. Within 1.5 eV of the Fermi level it is lowest (0.40) at −1.30 eV.", "The remaining notes are on the crystal's structure and ground state.", "In its magnetic order, a distortion strains the crystal by up to 0.5% and shifts atoms by up to 0.02 Å, which is averaged out in the structure that is given."]}, "run_times": {"this_property": ["Our DFT code, r²SCAN single point with density of states (24 atoms, 252 k-points, 1,144-point k-mesh for the density of states, spin-polarised): 2.9 min on 16 vCPUs (AMD EPYC)."]}}